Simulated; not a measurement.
{"formula": "C28H28Br2N2O12", "space_group": "P-1", "property": "effective masses", "method": {"name": "r²SCAN+rVV10 without spin–orbit coupling or phonons, as the bare bands' conductivity masses, averaged over each edge's carriers at 300 K", "program": "The DFT code and BoltzTraP2 26.3.1"}, "notes": ["A carrier's mass is the harmonic mean over directions.", "The distance to the next band is the least at one k-point, among the states within 0.1 eV of the edge.", "A density-of-states mass gives the effective density of states at 300 K, and can lie under the conductivity mass where a band isn't parabolic.", "Values are capped at 50 mₑ. A heavier mass is only rough, and the interpolation's noise can make it far too light.", "Coordinates of k are in the reciprocal axes of the conventional cell.", "The remaining notes are on the crystal's structure and ground state.", "In a crystal of molecules, the gap in r²SCAN+rVV10 was typically 35 to 45% narrower than by G₀W₀ in our tests."], "structure": {"cell": {"a": 6.655, "b": 8.31, "c": 13.493, "alpha": 73.98, "beta": 85.97, "gamma": 76.23}, "sites": [["C", "2i", -0.027, 0.3319, 0.1988], ["C", "2i", 0.0491, 0.7051, 0.696], ["C", "2i", 0.048, 0.4462, 0.9719], ["C", "2i", 0.0739, 0.4963, 0.8607], ["C", "2i", 0.1464, 0.3676, 0.8096], ["C", "2i", 0.1652, 0.4117, 0.7038], ["C", "2i", 0.2296, 0.7794, 0.3797], ["C", "2i", 0.2904, 0.8103, 0.193], ["C", "2i", 0.2982, 0.6998, 0.292], ["C", "2i", 0.3181, 0.8746, 0.0028], ["C", "2i", 0.3356, 0.7488, 0.1062], ["C", "2i", 0.3593, 0.5228, 0.3025], ["C", "2i", 0.3958, 0.5717, 0.1194], ["C", "2i", 0.4106, 0.4589, 0.217], ["H", "2i", -0.0184, 0.1657, 0.3545], ["H", "2i", 0.0253, 0.2269, 0.1635], ["H", "2i", 0.1103, 0.3108, 0.0084], ["H", "2i", 0.1287, 0.6131, 0.57], ["H", "2i", 0.0964, 0.1138, 0.5432], ["H", "2i", 0.1872, 0.2335, 0.8527], ["H", "2i", 0.2168, 0.3177, 0.6603], ["H", "2i", 0.2453, 0.9479, 0.1832], ["H", "2i", 0.2472, 0.9762, 0.4965], ["H", "2i", 0.316, -0.0161, 0.678], ["H", "2i", 0.3699, 0.8886, 0.8568], ["H", "2i", 0.4285, 0.5199, 0.0536], ["H", "2i", 0.46, 0.3215, 0.227], ["H", "2i", 0.5123, 0.0252, 0.7066], ["O", "2i", 0.1093, 0.7114, 0.4455], ["O", "2i", 0.21, 0.0119, 0.56], ["O", "2i", 0.2556, 0.029, 0.9909], ["O", "2i", 0.2882, 0.9133, 0.3778], ["O", "2i", 0.3764, 0.8016, 0.9264], ["O", "2i", 0.3841, -0.0061, 0.7378], ["N", "2i", 0.1166, 0.5774, 0.6502], ["Br", "2i", 0.3853, 0.3561, 0.4321]], "relaxed_in": "r²SCAN+rVV10", "starting_structure": "a measured one from the Crystallography Open Database"}, "values": {"electron_mass_mₑ": 22, "electron_masses_by_direction_mₑ": {"along a": 8.1, "at 3° from c": "over 50", "normal to the ac plane": "over 50"}, "electron_density_of_states_mass_mₑ": 10, "effective_density_of_conduction_states_at_300_K_per_cm3": 8e+20, "conduction_bottom_at": "zone-boundary point k = (0.5, 0.5, 0)", "distance_to_the_next_conduction_band_eV": 1.17, "hole_mass_mₑ": 4.8, "hole_masses_by_direction_mₑ": {"at 19° from c": 2.0, "at 26° from a": 11, "at 14° from the normal to the ac plane": 38}, "hole_density_of_states_mass_mₑ": 5.5, "effective_density_of_valence_states_at_300_K_per_cm3": 3.3e+20, "valence_top_at": "zone-boundary point k = (0, 0.5, 0)", "distance_to_the_next_valence_band_eV": 0.04}, "ground_state": {"method": "r²SCAN+rVV10", "program": "dft", "energy_above_hull_meV_per_atom": 202, "magnetic_order": "none"}, "notes_on_the_results": {"notes": ["Electrons, whose edge lies at the zone-boundary point k = (0.5, 0.5, 0): 8.11 mₑ along a, 88 at 3° from c and 240 normal to the ac plane, with a harmonic mean of 21.6. Their density-of-states mass, with all bands and valleys, is 10.0 mₑ. At the edge's own wavevector, the next band lies 1.35 eV higher. Among the states within 0.1 eV of the edge, that vertical distance falls to about 1.17 eV.", "The remaining notes are on the crystal's structure and ground state.", "Its volume ends 8% smaller than in the measured structure from which it began. The calculation leaves out thermal and zero-point expansion."], "on_the_method": {"known_error": "We have no test on crystals of molecules or on bands as narrow as its electrons' and holes', whose masses depend strongly on the functional, and whose real carriers often hop as small polarons."}}, "run_times": {"this_property": ["r²SCAN+rVV10 single point with band energies, 5 runs (72 atoms, 18 k-points): from 32 s (bands at 51 k-points) to 1.9 min (bands at 320 k-points) on 16 vCPUs, summing to 4.9 min.", "BoltzTraP2, band interpolation and Boltzmann transport (72 atoms, 7 bands, 501 irreducible k-points): 5 s on 4 vCPUs (AMD EPYC).", "Together these used 79 vCPU-minutes."]}}